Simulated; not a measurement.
{"formula": "Ba3HfTa4O15", "space_group": "Pc", "property": "effective masses", "method": {"name": "r²SCAN without spin–orbit coupling or phonons, as the bare bands' conductivity masses, averaged over each edge's carriers at 300 K", "program": "The DFT code and BoltzTraP2 26.3.1", "known_error": "We have no test on bands as narrow as its holes', whose masses depend strongly on the functional, and whose real carriers often hop as small polarons, while in our tests the electrons' masses of 12 semiconductors were 8% off HSE06's."}, "notes": ["A carrier's mass is the harmonic mean over directions.", "The distance to the next band is the least at one k-point, among the states within 0.1 eV of the edge.", "Spin–orbit coupling on its heavy atoms can change the masses markedly.", "Values are capped at 50 mₑ. A heavier mass is only rough, and the interpolation's noise can make it far too light.", "Coordinates of k are in the reciprocal axes of the conventional cell.", "The remaining notes are on the crystal's structure and ground state.", "The gap in r²SCAN is typically 20 to 30% too narrow, by our tests."], "structure": {"cell": {"a": 3.995, "b": 12.711, "c": 12.732, "beta": 89.94}, "sites": [["Ba", "2a", 0, 0.0658, 0], ["Ba", "2a", -0.0047, 0.4364, 0.317], ["Ba", "2a", 0.004, 0.249, 0.6614], ["Hf", "2a", 0.5069, 0.174, 0.4455], ["Ta", "2a", 0.4778, 0.251, 0.165], ["Ta", "2a", 0.4971, 0.4623, 0.5845], ["Ta", "2a", 0.5009, 0.0375, 0.7406], ["Ta", "2a", 0.4986, 0.3225, 0.8779], ["O", "2a", 0.007, 0.1627, 0.4649], ["O", "2a", 0.0076, 0.4601, 0.5927], ["O", "2a", 0.0078, 0.3319, 0.8713], ["O", "2a", 0.007, 0.0458, 0.7462], ["O", "2a", 0.005, 0.2482, 0.1611], ["O", "2a", 0.5085, 0.3215, 0.5287], ["O", "2a", 0.507, 0.4675, 0.9477], ["O", "2a", 0.5086, 0.3976, 0.7362], ["O", "2a", 0.5061, 0.022, 0.3843], ["O", "2a", 0.5071, 0.1063, 0.6034], ["O", "2a", 0.5071, 0.1877, 0.8036], ["O", "2a", 0.5095, 0.4044, 0.1642], ["O", "2a", 0.5094, 0.095, 0.1651], ["O", "2a", 0.5098, 0.243, 0.0074], ["O", "2a", 0.508, 0.2668, 0.3162]], "relaxed_in": "r²SCAN", "starting_structure": "a calculated one from the Materials Project"}, "values": {"electron_mass_mₑ": 1.1, "electron_masses_by_direction_mₑ": {"along a": 0.44, "along b": 5.4, "along c": 6.6}, "electron_density_of_states_mass_mₑ": 2.8, "effective_density_of_conduction_states_at_300_K_per_cm3": 1.1e+20, "conduction_bottom_at": "near k = (0, 0, 0.34)", "distance_to_the_next_conduction_band_eV": 0.0, "hole_mass_mₑ": 3.7, "hole_masses_by_direction_mₑ": {"along a": 1.2, "along c": "over 50", "along b": "over 50"}, "hole_density_of_states_mass_mₑ": 7.5, "effective_density_of_valence_states_at_300_K_per_cm3": 5.1e+20, "valence_top_at": "zone-boundary point k = (0.5, 0.5, 0)", "distance_to_the_next_valence_band_eV": 0.0}, "ground_state": {"method": "r²SCAN", "program": "dft", "energy_above_hull_meV_per_atom": 5, "magnetic_order": "none"}, "notes_on_the_results": {"notes": ["Holes, whose edge lies at the zone-boundary point k = (0.5, 0.5, 0): 1.24 mₑ along a, 160 along c and 1800 along b, with a harmonic mean of 3.69. Their density-of-states mass, with all bands and valleys, is 7.49 mₑ. At the edge's own wavevector, the next band lies 0.01 eV lower. Among the states within 0.1 eV of the edge, that vertical distance falls to zero."]}, "run_times": {"this_property": ["r²SCAN single point with band energies, 6 runs (46 atoms, 20 k-points): from 16 s (bands at 1 k-point) to 5.2 min (bands at 320 k-points) on 16 vCPUs (AMD EPYC), summing to 14 min.", "BoltzTraP2, band interpolation and Boltzmann transport (46 atoms, 13 bands, 404 irreducible k-points): 7 s on 4 vCPUs (AMD EPYC).", "Together these used 3.8 vCPU-hours."]}}